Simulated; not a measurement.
{"formula": "CuInSe2", "space_group": "I-42d", "property": "relaxed structure and formation energy", "method": {"name": "r²SCAN", "program": "dft", "known_error": "On compounds other than oxides and halides in our tests, it missed measured formation enthalpies by 0.06 eV per atom and volumes by 1.6% on average. Its competing phases and elements may have used one too. Put on one zero, their energies agreed within 0.13 meV per atom in nine of ten, but about one magnetic run in fifty ended in another state."}, "notes": ["A learned potential took the relaxation's first steps, and DFT finished it. No distortion of lower symmetry was looked for, except any that an order of spins or orbitals brings, so the crystal may be unstable against one.", "The hull is built from a list of measured and predicted phases of these elements, in the same method. Most of those were relaxed by a learned potential and then loosely by DFT, which in a few left the potential's cell as it was.", "In our tests the cohesive energies of 22 transition metals missed by 0.4 eV per atom on average, and a compound carries its elements' errors in proportion.", "The formation energy is relative to fcc Cu, tetragonal In and trigonal Se.", "r²SCAN puts Cu's and Ag's filled d levels too high, so such a compound's gap is typically 0.6 to 1.1 eV too narrow, and can close."], "caution": "Some of these results are doubtful; see the notes after them.", "values": {"formation_energy_eV_per_atom": -0.559, "energy_above_hull_meV_per_atom": 0, "cohesive_energy_eV_per_atom": 3.4, "band_gap_eV": 0.0, "states_at_fermi_level_per_eV_per_atom": 0.002, "unenhanced_sommerfeld_coefficient_mJ_per_K2_per_mol_of_atoms": 0.005, "density_g_per_cm3": 5.68, "volume_Å3_per_atom": 24.56, "magnetic_order": "none", "dimensions_of_bonding": 3, "is_polar": false, "nearest_neighbours_Å": {"Cu–Se": 2.42, "In–Se": 2.62}, "neighbours": {"Cu": "4 Se at 2.42 Å [CuSe₄ tetrahedron]", "In": "4 Se at 2.62 Å [InSe₄ tetrahedron]", "Se": "2 Cu at 2.42 Å and 2 In at 2.62 Å"}, "lowest_mixture_of_other_formulas": [{"formula": "CuIn3Se5", "space_group": "P1", "share_of_atoms": 0.562, "formation_energy_eV_per_atom": -0.632, "structure_is_from": "the Materials Project"}, {"formula": "Cu2InSe3", "space_group": "Cc", "share_of_atoms": 0.375, "formation_energy_eV_per_atom": -0.449, "structure_is_from": "OQMD"}, {"formula": "Cu", "share_of_atoms": 0.062}], "energy_above_that_mixture_meV_per_atom": -35}, "measured": ["Measured at 293 K: a = 5.784 Å and c = 11.621 Å (Souilah et al., Journal of Solid State Chemistry, 2010; COD 1563481). The relaxed volume is 1.1% larger. In the measured cell, the relaxed fractional coordinates put every atom within 0.04 Å of its measured place.", "The measured band gap is 1.04 eV, at room temperature, by spectroscopic ellipsometry, on a single crystal, taken here to be of the form with space group I-42d (Alonso et al., arXiv:cond-mat/0112048, 2001).", "The measured slope of the gap with temperature is −0.112 meV/K, from a fit to gaps between 11 and 300 K, by optical absorption, on a single crystal (from a thesis on the web site cuir.car.chula.ac.th).", "The measured spin–orbit splitting of the valence-band top is 0.235 eV, at room temperature, by spectroscopic ellipsometry, on a single crystal (Alonso et al., arXiv:cond-mat/0112048, 2001).", "The measured electron mass is 0.077 mₑ, by Shubnikov–de Haas oscillations (quoted by Altenhöfer, thesis, 2012).", "The measured bulk modulus is 72 GPa, by high-pressure x-ray diffraction (Tinoco et al., Physica Status Solidi (b), 1996).", "The measured Debye temperature is 228 K, from the low-temperature heat capacity (Gmelin and Honle, Thermochimica Acta, 1995).", "The measured standard entropy is 39.55 J/(K·mol of atoms), at 298 K, by adiabatic calorimetry (Gmelin and Honle, Thermochimica Acta, 1995).", "The measured highest infrared-active phonon that isn't an LO mode is 212 cm⁻¹, by far-infrared reflectivity, on a crystalline sample (Nikolic et al., Fizika, 1978).", "The measured refractive index is 2.95, for 1,378 nm light polarised along c, near the gap, at room temperature, by spectroscopic ellipsometry, on a single crystal (Alonso et al., arXiv:cond-mat/0112048, 2001).", "The measured refractive index is 2.937, for 1,378 nm light polarised across c, near the gap, at room temperature, by spectroscopic ellipsometry, on a single crystal (Alonso et al., arXiv:cond-mat/0112048, 2001).", "The measured electron mobility is 900 cm²/(V s), the highest of crystals that differ tenfold, at room temperature, by the Hall effect (quoted by Altenhöfer, thesis, 2012).", "The measured hole mobility is 150 cm²/(V s), the highest of crystals that differ tenfold, at room temperature, by the Hall effect (quoted by Altenhöfer, thesis, 2012).", "The measured ionisation energy is 5.65 eV, on the (011) face, by photoelectron spectroscopy, on a cleaved single crystal (quoted by Hinuma et al., Physical Review B, 2012).", "The measured temperature of disordering is 1083 K (quoted by Wei et al., Physical Review B, 1992).", "A measured gap includes the effects of vibrations and of spin–orbit coupling, which usually narrow it, and an optical one is lower again by the exciton's binding. Where the gap is indirect, a value that isn't said to be direct or indirect may be the lowest direct gap.", "Measured: band gap 1.04 eV (chalcopyrite).", "Measured: band gap 1.04 eV (298 K).", "Measured: band gap 0.98 eV (chalcopyrite).", "Measured: cohesive energy 3.239 eV per atom (mass spectrometry).", "Measured: cohesive energy 3.239 eV per atom (heat of atomization).", "Measured: density 5.77 g/cm³ (chalcopyrite).", "Measured: density 5.65 g/cm³ (298 K).", "Measured: formation enthalpy -200 kJ/mol.", "Measured: volume 24.24 Å³/atom (diffraction).", "Measured: volume 24.30 Å³/atom (293 K, diffraction)."], "structure": {"cell": {"a": 5.803, "c": 11.67}, "sites": [["Cu", "4a", 0, 0, 0], ["In", "4b", 0, 0, 0.5], ["Se", "8d", 0.2205, 0.25, 0.125]], "relaxed_in": "r²SCAN", "before_relaxation": {"source": "a measured one from the Crystallography Open Database", "space_group": "I-42d", "cell": {"a": 5.784, "c": 11.621}, "sites": [["Cu", "4a", 0, 0, 0], ["In", "4b", 0, 0, 0.5], ["Se", "8d", 0.2274, 0.25, 0.125]]}}, "notes_on_the_results": {"notes": ["The states at the Fermi level are averaged over about 0.1 eV. The mesh of k-points doesn't resolve so few, so they and the Sommerfeld coefficient are only rough.", "Through its 4 Se, Cu shares corners with 4 Cu (Cu–Se–Cu 116°) and 8 In. Through its 4 Se, In shares corners with 8 Cu and 4 In (In–Se–In 103°).", "Another structure of this formula, one from the Materials Project in space group P-4m2, lies 2 meV per atom above the crystal, which counts as a tie, and has nearly the same volume.", "The relaxed crystal is itself among the listed phases, one from the Materials Project, and the Materials Project or the COD lists a sample in its space group.", "No lower state came from starting with parallel spins.", "Any gap is under 0.05 eV, as the valence and conduction bands touch or nearly do. They are at most 0.04 eV apart."]}, "run_times": {"relaxation_and_ground_state": ["r²SCAN single point, 3 runs (8 atoms): from 9 s (200 k-points, light settings) to 31 s (75 k-points, spin-polarised) on 4 vCPUs, summing to 60 s.", "r²SCAN single point (8 atoms, 200 k-points, spin-polarised, light settings): 14 s on 16 vCPUs (Intel Xeon).", "r²SCAN single point (8 atoms, 432 k-points): 3 s on one H100 GPU.", "r²SCAN relaxation (8 atoms, 200 k-points, 4 steps): 15 s on 16 vCPUs (Intel Xeon).", "r²SCAN single point with band energies, 2 runs (8 atoms, 245 k-points): 20 s (bands at 105 k-points) and 96 s (bands at 336 k-points) on 16 vCPUs (Intel Xeon).", "r²SCAN single point with band energies (8 atoms, 245 k-points, bands at 3 k-points): 26 s on 4 vCPUs (AMD EPYC 7R43).", "Together these used 44 vCPU-minutes and 3 s of an H100."]}}